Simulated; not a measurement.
{"formula": "Y3ScTe4", "space_group": "Cmmm", "property": "electric field gradients and quadrupole couplings", "method": {"name": "r²SCAN+rVV10", "program": "dft", "known_error": "In our tests on 74 crystals, 83 quadrupole couplings of various elements lay typically 10% from the measured ones, and within 25% four times in five, though small ones can be far off."}, "notes": ["The gradients are for atoms at rest. Vzz is the tensor's principal value of largest size. A coupling is the size of eQVzz/h, for the isotope's tabulated quadrupole moment Q (Stone, IAEA, INDC(NDS)-0833, 2021). A site's number counts its element's sites in the structure's order.", "Spin–orbit coupling is left out, which can move the gradients at and beside Te. In our tests it moved some heavy elements' by next to nothing, and Bi's in Bi₂Se₃ by over half."], "caution": "Some of these results are doubtful; see the notes after them.", "structure": {"cell": {"a": 8.595, "b": 12.153, "c": 4.293}, "sites": [["Y", "2a", 0, 0, 0], ["Y", "4f", 0.25, 0.25, 0.5], ["Sc", "2b", 0.5, 0, 0], ["Te", "4h", 0.2597, 0, 0.5], ["Te", "4i", 0, 0.255, 0]], "relaxed_in": "r²SCAN+rVV10", "starting_structure": "a calculated one from the Alexandria database"}, "values": {"sites": {"Y1": {"Vzz_1e21_V_per_m2": -0.01}, "Y2": {"Vzz_1e21_V_per_m2": -0.11, "asymmetry": 0.33}, "Sc": {"Vzz_1e21_V_per_m2": -0.03}, "Te1": {"Vzz_1e21_V_per_m2": -3.43, "asymmetry": 0.02}, "Te2": {"Vzz_1e21_V_per_m2": 3.35, "asymmetry": 0.05}}}, "ground_state": {"method": "r²SCAN+rVV10", "program": "dft", "energy_above_hull_meV_per_atom": 54, "magnetic_order": "none"}, "notes_on_the_results": {"notes": ["At Sc, a coarser mesh of k-points changes the gradient by 78%.", "At Y1, Y2, Te1 and Te2, a coarser mesh of k-points may change the gradient by up to a quarter, or by 0.04 × 10²¹ V/m² where it is small.", "At Y1 the asymmetry comes out as 0.82. Only Vzz is given as a value, and it shows only that the gradient is near zero, since in a metal so small a one may be mostly the k-mesh's noise.", "At Sc the asymmetry comes out as 0.09, with Vzz along b (towards a neighbouring Te), and 45Sc's coupling and highest NQR line as 0.17 and 0.036 MHz. Only Vzz is given as a value, and it shows only that the gradient is near zero, since in a metal so small a one may be mostly the k-mesh's noise.", "Where the asymmetry is near 1, Vzz's sign and axis say little."]}, "run_times": {"this_property": ["r²SCAN+rVV10 single point with electric field gradients, 2 runs (8 atoms): 17 s (864 k-points) and 26 s (1,920 k-points) on 16 vCPUs (AMD EPYC)."]}}